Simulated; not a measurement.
{"formula": "AgVICl6", "space_group": "P1", "property": "magnetic ground state among collinear orders", "method": {"name": "r²SCAN+rVV10", "program": "dft", "known_error": "On insulators without a U in our tests, it told rightly whether a magnet has a net moment or is an antiferromagnet in 124 of 135, missed measured ordered moments by 0.4 μB on average, and gave an order to 9 of 22 that really have none. Its competing phases and elements may have used any of our builds. Put on one zero, their energies agreed within 0.13 meV per atom in nine of ten, but about one magnetic run in fifty ended in another state."}, "notes": ["The moments are spins alone, and a site's is that within a sphere whose radius is about 0.4 of its atom's shortest bond.", "A label such as Cl4 counts that element's sites, in the structure's order.", "The values with spin–orbit coupling rest on a further run, with no atom moved and the spins started along c. All the others leave it out.", "Without a U, the gap in r²SCAN+rVV10 of a compound with moments on an open d shell can be several times too narrow."], "caution": "Some of these results are doubtful; see the notes after them.", "values": {"magnetic_order": "ferromagnetic", "kind_of_order_is_decided_in_this_method": false, "net_moment_μB_per_formula_unit": 1.0, "magnetisation_T": 0.048, "site_moments_μB": {"V": 0.91, "Cl4": -0.05}, "with_spin_orbit": {"sizes_of_spin_moments_μB": {"V": 0.91}, "net_spin_moment_μB_per_formula_unit": 1.0}, "without_it_on_the_same_k_points": {"sizes_of_spin_moments_μB": {"V": 0.91}, "net_spin_moment_μB_per_formula_unit": 1.0}, "list_of_orders": [{"order": "spins opposed in all of the V–V pairs at 6.07 Å, all at 6.29 Å and none at 7.36 Å", "energy_meV_per_magnetic_atom": -0.2}, {"order": "spins opposed in none of the V–V pairs at 6.07 Å, none at 6.29 Å and all at 7.36 Å", "energy_meV_per_magnetic_atom": 0.0}, {"order": "parallel spins", "energy_meV_per_magnetic_atom": 0}, {"order": "spins opposed in all of the V–V pairs at 6.07 Å, none at 6.29 Å and all at 7.36 Å", "energy_meV_per_magnetic_atom": 0.2}]}, "structure": {"cell": {"a": 7.361, "b": 6.071, "c": 6.383, "alpha": 60.57, "beta": 77.38, "gamma": 82.44}, "sites": [["Ag", "1a", 0, 0, 0], ["V", "1a", 0.7173, -0.0547, 0.6195], ["I", "1a", 0.2787, 0.3435, 0.8815], ["Cl", "1a", 0.1433, 0.5488, 0.1388], ["Cl", "1a", 0.0198, -0.1225, 0.5101], ["Cl", "1a", 0.4103, 0.1185, 0.6072], ["Cl", "1a", 0.6611, 0.6153, 0.964], ["Cl", "1a", 0.6653, -0.0837, 0.3002], ["Cl", "1a", 0.789, 0.2659, 0.6586]], "relaxed_in": "r²SCAN+rVV10", "starting_structure": "a calculated one from the Alexandria database"}, "ground_state": {"method": "r²SCAN+rVV10", "program": "dft", "energy_above_hull_meV_per_atom": 39}, "notes_on_the_results": {"notes": ["By their coarse meshes of k-points, the list's energies can be several meV off.", "The lowest orders that were compared lie within 1 meV per magnetic atom of each other, so in this method the crystal would order only below about 10 K, if at all, unless other pairs of spins couple more strongly.", "The crystal's relaxation moved far from the starting structure.", "The crystal's strongest bonds, judged by their lengths, formed layers before its relaxation, and now form a three-dimensional network.", "The magnetic order is undecided, since the lowest states are too close to rank with confidence. One of them has opposed spins and no net moment, and the values are for another.", "No state is clearly lower than this one, of those found from 13 collinear starts. The list's distances and energies, per V, are from rougher runs with fewer k-points, on the structure relaxed from parallel spins. With the full k-points, and relaxed only where that promised a gain, the best other state lies 0.2 meV per V lower. That is so slight that parallel spins are shown by convention. The gap depends on the order: in r²SCAN+rVV10 and on the same k-points, another state, with opposed spins and no net moment, has a gap that is 0.07 eV wider. The list leaves out further states, from +0.3 up."]}}